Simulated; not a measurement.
{"formula": "Li2FeSnO4", "space_group": "C2/c", "property": "altermagnetism and spin splitting", "method": {"name": "r²SCAN+U (U = 2.5 eV on Fe)", "program": "dft", "known_error": "Its classing of a given order agreed with a second analysis for all 137 antiferromagnets in our tests, so it is as sure as the calculated order and structure."}, "notes": ["The values leave out spin–orbit coupling.", "The remaining notes are on the crystal's structure and ground state.", "In our tests on oxides, the gap in r²SCAN with a U missed measured ones by 0.5 eV on average, and was about as often too wide as too narrow.", "r²SCAN+U can choose the wrong magnetic order, or give one to a crystal that really has none."], "caution": "The crystal's structure or ground state is in some doubt; see the notes after the results.", "structure": {"cell": {"a": 8.416, "b": 8.789, "c": 6.056, "beta": 133.19}, "sites": [["Li", "4a", 0, 0, 0], ["Li", "4c", 0.25, 0.25, 0], ["Fe", "4b", 0, 0.5, 0], ["Sn", "4d", 0.25, 0.25, 0.5], ["O", "8f", 0.0116, 0.2478, 0.0239], ["O", "8f", 0.2428, 0.4825, 0.498]], "relaxed_in": "r²SCAN+U (U = 2.5 eV on Fe)", "starting_structure": "a calculated one from the Materials Project"}, "values": {"is_altermagnet": false, "largest_spin_moment_within_a_sphere_μB": 3.42, "best_other_order_less_best_altermagnet_meV_per_magnetic_atom": -2.6}, "ground_state": {"method": "r²SCAN+U", "program": "dft", "energy_above_hull_meV_per_atom": 35, "magnetic_order": "antiferromagnetic"}, "notes_on_the_results": {"notes": ["In the calculated order, spins are opposed in all of the Fe–Fe pairs at 3.03 Å. The real crystal's pattern can be another.", "It isn't an altermagnet, since a translation takes one spin's atoms to the other's, which makes the two spins' bands the same at every k-point. Of the orders that were searched, the best altermagnet lies 2.6 meV per Fe higher. That compares the best order of each sort on the structure and k-points of the search's rougher runs, and so leaves out what each gains by relaxing.", "The remaining notes are on the crystal's structure and ground state.", "The lowest calculated mixture of competing phases rests on the fitted energy of Fe, with which that metal's compounds are usually off by 0.1 eV for each of its atoms, and seldom by over 0.3. Alloys and other metal-rich compounds of Fe are left out in r²SCAN+U, and one of them might lower the mixture."]}}